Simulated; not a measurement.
{"formula": "Ca2SnGeSe4", "space_group": "P2/m", "property": "electric field gradients and quadrupole couplings", "method": {"name": "r²SCAN+rVV10", "program": "dft", "known_error": "In our tests on 74 crystals, 83 quadrupole couplings of various elements lay typically 10% from the measured ones, and within 25% four times in five, though small ones can be far off."}, "notes": ["The gradients are for atoms at rest. Vzz is the tensor's principal value of largest size. A coupling is the size of eQVzz/h, for the isotope's tabulated quadrupole moment Q (Stone, IAEA, INDC(NDS)-0833, 2021). A site's number counts its element's sites in the structure's order.", "Spin–orbit coupling is left out, which can move the gradients at and beside Sn. In our tests it moved some heavy elements' by next to nothing, and Bi's in Bi₂Se₃ by over half.", "The remaining notes are on the crystal's structure and ground state.", "The gap in r²SCAN+rVV10 is typically 20 to 30% too narrow, by our tests."], "caution": "Some of these results are doubtful; see the notes after them.", "structure": {"cell": {"a": 7.2, "b": 4.152, "c": 7.248, "beta": 109.29}, "sites": [["Ca", "1a", 0, 0, 0], ["Ca", "1e", 0.5, 0.5, 0], ["Sn", "1f", 0, 0.5, 0.5], ["Ge", "1g", 0.5, 0, 0.5], ["Se", "2m", 0.2585, 0, 0.7521], ["Se", "2n", 0.2592, 0.5, 0.2543]], "relaxed_in": "r²SCAN+rVV10", "starting_structure": "a calculated one from the Alexandria database"}, "values": {"sites": {"Ca1": {"Vzz_1e21_V_per_m2": -0.165, "asymmetry": 0.93, "Vzz_axis": "at 52° to its shortest bond (to Se)", "isotope": "43Ca", "quadrupole_coupling_size_MHz": 0.163, "highest_NQR_line_MHz": 0.032}, "Ca2": {"Vzz_1e21_V_per_m2": 0.27, "asymmetry": 0.51, "Vzz_axis": "at 44° to its shortest bond (to Se)", "isotope": "43Ca", "quadrupole_coupling_size_MHz": 0.263, "highest_NQR_line_MHz": 0.055}, "Sn": {"Vzz_1e21_V_per_m2": 0.67, "asymmetry": 0.02}, "Ge": {"Vzz_1e21_V_per_m2": 0.72, "asymmetry": 0.24, "isotope": "73Ge", "quadrupole_coupling_size_MHz": 3.43, "highest_NQR_line_MHz": 0.569}, "Se1": {"Vzz_1e21_V_per_m2": 3.6, "asymmetry": 0.52}, "Se2": {"Vzz_1e21_V_per_m2": -3.57, "asymmetry": 0.22}}}, "ground_state": {"method": "r²SCAN+rVV10", "program": "dft", "energy_above_hull_meV_per_atom": 103, "magnetic_order": "none"}, "notes_on_the_results": {"notes": ["Where the asymmetry is near 1, Vzz's sign and axis say little."]}, "run_times": {"this_property": ["r²SCAN+rVV10 single point with electric field gradients (8 atoms, 200 k-points): 26 s on 4 vCPUs (AMD EPYC)."]}}